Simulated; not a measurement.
{"formula": "Y2Cu3", "space_group": "Cmcm", "property": "orbital make-up of the electronic states", "method": {"name": "r²SCAN, with Löwdin's projections of the states", "program": "our DFT code", "known_error": "In our tests on 61 crystals, our DFT code and VASP agreed within 0.05 eV on a centre and 1 point on a share nine times in ten, but another choice of orbitals often changes a share by 10 to 60% of itself, and typically moves a centre by 0.1 eV, or by 0.3 for an early metal's d and 0.7 for a metal's p."}, "notes": ["Our DFT code projects the states on free atoms' orbitals, made orthogonal by Löwdin's method, and our own script averages over energy, so counts and shares are approximate.", "A shell's centre is the mean energy of the middle 80% of its filled states, over all its element's atoms, and its marks are the means around their 10% and 90% points. Its count includes its share of the bonds, so a formally empty shell has one too.", "Energies are from the Fermi level, and states are counted down to −12 eV, or −17 for Y 4d. A shell may have gaps between its marks, so its centre is a mean and needn't be a level. Weight in a distant band can pull a mark far out, and the centre too.", "Densities of states are of both spins, and are converged to about 5%, except beside narrow peaks and in dips. Those at the Fermi level are averaged over about 0.1 eV, so beside a steep edge they take in its tail.", "The rest of the states lies in shells that aren't named, such as most elements' outer s, or in no orbital, as between the atoms. Most metals' empty p shells aren't projected on, so their neighbours' counts and shares take in part of that weight.", "The d shell of Y is wide enough to take in part of the neighbours' states, so its weight in the filled states and at the Fermi level can be too high."], "structure": {"cell": {"a": 3.651, "b": 25.572, "c": 4.204}, "sites": [["Y", "4c", 0, 0.0701, 0.25], ["Y", "4c", 0, 0.7977, 0.25], ["Cu", "4c", 0, 0.3835, 0.25], ["Cu", "4c", 0, 0.4771, 0.25], ["Cu", "4c", 0, 0.6699, 0.25]], "relaxed_in": "r²SCAN", "starting_structure": "a calculated one from the Alexandria database"}, "values": {"filled_shells": {"Y 4d": {"electrons_per_atom": 2.2, "centre_eV": -2.09, "lower_mark_eV": -4.5, "upper_mark_eV": -0.2}, "Cu 3d": {"electrons_per_atom": 9.7, "centre_eV": -3.32, "lower_mark_eV": -4.1, "upper_mark_eV": -2.5}}, "states_at_the_fermi_level_per_eV_per_atom": 0.6, "mean_states_per_eV_per_atom_in_ranges_from_the_fermi_level": {"−1.5 to 0 eV": 0.49, "−0.3 to 0 eV": 0.63, "0 to 0.3 eV": 0.76, "0 to 1.5 eV": 0.82}, "shares_at_the_fermi_level_percent": {"Y 4d": 64, "Cu 3d": 7, "the rest": 30}, "states_at_the_fermi_level_per_eV_per_atom_of_its_element": {"Y 4d": 0.96, "Cu 3d": 0.066}}, "ground_state": {"method": "r²SCAN", "program": "our DFT code", "energy_above_hull_meV_per_atom": 16, "magnetic_order": "none"}, "notes_on_the_results": {"notes": ["Within 1.5 eV of the Fermi level the density of states, per eV and atom and averaged over about 0.1 eV, is highest (1.06) at +0.40 eV. Within 1.5 eV of the Fermi level it is lowest (0.35) at −1.15 eV."]}, "run_times": {"this_property": ["Our DFT code, r²SCAN single point with density of states (10 atoms, 900 k-points, 5,184-point k-mesh for the density of states): 79 s on 16 vCPUs (AMD EPYC)."]}}